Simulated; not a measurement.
{"material": "amorphous SiO₂/largely crystalline HfO₂ with an oxide layer of 50% Al and 50% Be, at 3.6×10¹⁴ cations/cm²", "family": "thinner and thicker dipole layers between amorphous silica and largely crystalline hafnia", "design": {"dopant": "Be", "codopant": "Al", "share": 50, "cations": 4}, "added_cations_1e14_per_cm2": {"Al": 1.81, "Be": 1.81}, "method": "Learned potentials made this structure. NEP89 quenched the two films, and PET-MAD relaxed them, and then, with every mass set to 25 u, melted the middle of the stack at 5000 K, held it at 3200 K for 4.5 ps, cooled it to 1400 K in 9 ps and then to 100 K, and relaxed it. r²SCAN at 500 eV (PAW, Γ point, dipole correction) then relaxed it for up to 12 steps, towards 0.12 eV/Å. Atoms tagged 0 stayed where the potentials put them, and those tagged 2 moved as one body. The undoped stacks' and crystalline oxides' values were calculated beforehand in the DFT code, with the same PAW files. A threshold shift is the vacuum step of a blank, which is the same stack with a layer of HfO₂, less this stack's. The blank's layer has as many cations as this one. What HSE06 adds to the blank is taken from a blank with eight. No cell was tested for whether bonds still join the silica to the hafnia.", "check_against_measurements": "At this dose the method failed its check. With La, Al and Y, mean shifts from the blank were 0.165 V off, where predicting no shift gives 0.166, though the three came out in the measured order. From the stack with no layer, which wasn't the check's zero, they were 0.05 V off. The measured values were interpolated or scaled from other doses, and the other elements and quantities are unchecked at this one. Measured with Al alone, in other stacks: +40 mV for each 10¹⁴/cm² (Suarez-Segovia et al., IEEE Electron Device Letters), and +0.12 V for 0.56 nm of its oxide (Zheng et al., IEEE Transactions on Electron Devices, 2022). No measured shift was compared for Be.", "limits": "There is no silicon channel, gate metal or fixed charge, and the layer was put at the interface by hand. The potentials have no explicit long-range electrostatics. PET-MAD's energies favour large dipoles more than r²SCAN's do, so it probably exaggerates differences between layers. The slab's free faces can set its gap. The melt's height is fixed by an assumed volume for each oxide, which the added thickness mostly repeats.", "note": "This is one small glass. Its step scatters from glass to glass by 0.6 to 1.2 V, depending on the layer, so only the mean of many is a prediction. A state's shares are as the DFT code divides it among the atoms, and another division would give other shares.", "zero_of_the_shifts": "The blank only adds HfO₂ to HfO₂, which should shift nothing, yet its vacuum step lies 0.21 ± 0.05 V from that of the stack with no layer, for an unknown cause. So the zero of these shifts is unsure by about that much, and those from the blank were mostly more negative than the measured ones.", "threshold_shift_of_all_cells_V": {"mean": 0.135, "standard_error": 0.071, "cells": 126, "mean_from_the_stack_with_no_layer": 0.341}, "r2SCAN": {"vacuum_step_hafnia_less_silica_eV": -1.167, "slab_gap_eV": 3.699, "highest_filled_state_shares": {"O": 0.93, "Si": 0.02, "Hf": 0.03, "Be": 0.02, "Al": 0.0}, "lowest_empty_state_shares": {"O": 0.37, "Si": 0.03, "Hf": 0.59, "Be": 0.02, "Al": 0.0}, "threshold_shift_V": 0.841, "largest_force_left_eV_per_angstrom": 0.106, "dopants": {"Al": {"effective_coordination_number": 3.96, "oxygen_bond_angstrom": 1.77, "share_of_its_oxygens_on_Si": 0.25, "share_of_its_oxygens_on_Hf": 0.75}, "Be": {"effective_coordination_number": 2.92, "oxygen_bond_angstrom": 1.52, "share_of_its_oxygens_on_Si": 0.5, "share_of_its_oxygens_on_Hf": 0.67}}, "Si_O_Si_bridges": 42, "oxygens_on_one_Si": 12, "O_O_bonds": 0}, "structure_from_the_learned_potentials": {"cell_angstrom": [10.5, 10.5, 28.0], "elements": "O Si O O O O Si O O O Si O O O Si O O Si O Si O Si O O O Si O Si Si O Si Si O O O O Si O O O O O Si O O O O O Si Si Si Si O O O O O O O O Si O O Si Si Si O O Si O Si O Hf O O O Hf Hf Hf O O O Hf Hf O O O Hf Hf O O Hf O O O O Hf O O Hf Hf Hf O O O O O O Hf O Hf O O O O O Hf O Hf Hf O Hf O Hf O O O O O O Hf O Hf O O O O O Hf Hf O O O O O O Be Al Be O Al O O", "tags": "101011110110010110111010100010111101110000100001001010100100000101101100222222211122122112121111122112221122211121212121212121212211221212111211111111111", "positions_angstrom": [[5.175, 0.747, 13.549], [9.276, 6.598, 9.136], [1.892, 9.351, 11.375], [2.996, 5.014, 5.418], [8.682, 0.702, 11.109], [8.369, 6.736, 13.398], [2.551, 5.134, 15.15], [0.044, 10.446, 12.815], [1.563, 6.036, 7.15], [8.966, 6.364, 10.723], [10.02, 1.153, 11.809], [9.256, 2.443, 7.703], [2.486, 1.594, 9.143], [1.753, 9.016, 14.122], [8.118, 1.306, 7.592], [6.692, 9.641, 10.701], [2.216, 3.605, 11.102], [5.619, 5.34, 8.69], [3.614, 0.858, 11.412], [3.359, 9.839, 10.879], [6.419, 7.788, 16.87], [3.418, 9.474, 7.673], [6.388, 9.975, 15.565], [8.483, 7.932, 8.617], [4.392, 8.95, 11.73], [4.455, 5.193, 6.121], [5.246, 6.572, 5.759], [1.819, 4.564, 6.486], [4.857, 1.538, 12.192], [4.248, 5.209, 7.779], [5.979, 8.645, 11.794], [1.526, 2.625, 9.967], [2.382, 4.128, 13.71], [0.597, 1.567, 10.73], [0.328, 7.123, 9.082], [6.051, 7.131, 11.255], [1.004, 9.058, 12.706], [3.915, 5.554, 12.107], [0.644, 3.569, 8.99], [4.739, 2.2, 7.836], [10.146, 8.079, 6.708], [4.772, 8.794, 7.097], [9.521, 6.554, 12.259], [6.522, 4.073, 8.17], [7.016, 1.912, 6.558], [3.622, 9.763, 9.275], [6.17, 6.789, 8.217], [6.175, 1.646, 11.27], [5.922, 2.996, 7.079], [5.887, 7.631, 6.844], [7.193, 0.671, 10.498], [8.675, 8.676, 7.192], [9.861, 2.322, 12.902], [8.685, 10.321, 7.24], [4.383, 3.032, 12.525], [0.257, 4.085, 6.383], [2.465, 3.141, 7.007], [0.058, 7.797, 12.366], [2.119, 8.528, 7.526], [7.323, 1.287, 9.007], [10.026, 3.853, 7.836], [3.101, 0.407, 6.94], [5.366, 3.873, 5.819], [5.511, 5.668, 11.647], [0.922, 7.451, 7.588], [6.302, 0.895, 14.71], [10.242, 5.172, 12.724], [9.201, 5.213, 8.237], [3.251, 4.105, 12.248], [5.408, 4.959, 10.204], [3.167, 1.871, 7.688], [7.318, 8.254, 6.354], [9.662, 2.526, 21.052], [8.307, 9.53, 22.512], [3.056, 6.026, 22.522], [8.307, 6.026, 22.514], [9.675, 6.025, 21.045], [7.005, 4.274, 22.151], [9.674, 9.528, 21.043], [9.569, 6.24, 18.969], [1.18, 0.551, 17.69], [9.075, 0.919, 16.699], [1.76, 7.776, 22.152], [7.012, 7.777, 22.143], [1.731, 5.762, 18.395], [8.248, 0.79, 20.562], [5.857, 2.528, 22.58], [7.539, 8.129, 14.95], [8.067, 7.836, 18.416], [2.998, 4.269, 20.571], [0.316, 2.241, 15.273], [1.752, 0.778, 22.159], [3.452, 4.547, 16.317], [3.849, 9.466, 18.903], [4.223, 6.172, 18.791], [6.777, 9.675, 18.482], [2.945, 1.007, 18.41], [0.604, 2.526, 22.582], [5.527, 4.274, 20.767], [3.278, 4.333, 18.348], [10.486, 6.071, 17.216], [4.422, 6.027, 21.05], [0.279, 4.274, 20.769], [5.867, 6.032, 22.572], [7.762, 1.07, 14.016], [9.434, 2.396, 18.961], [3.011, 7.779, 20.568], [5.526, 0.78, 20.767], [4.41, 2.528, 21.059], [9.171, 9.21, 14.847], [0.172, 2.232, 17.317], [4.117, 0.642, 16.908], [5.868, 9.525, 22.573], [9.438, 4.215, 17.126], [5.537, 7.778, 20.756], [9.331, 9.46, 18.939], [7.005, 0.779, 22.151], [6.979, 2.264, 18.191], [4.422, 9.528, 21.051], [0.346, 3.754, 13.895], [3.048, 2.529, 22.54], [9.476, 0.602, 14.732], [8.249, 4.268, 20.563], [7.918, 4.096, 18.456], [0.615, 6.03, 22.576], [1.851, 2.945, 18.098], [3.056, 9.53, 22.524], [4.216, 2.611, 18.95], [0.278, 0.781, 20.768], [2.997, 0.79, 20.573], [2.8, 7.558, 18.392], [1.312, 7.673, 16.838], [1.754, 4.274, 22.158], [8.299, 2.528, 22.531], [2.887, 6.575, 14.636], [0.289, 7.777, 20.759], [6.026, 2.137, 15.629], [8.262, 7.779, 20.558], [8.176, 0.626, 18.494], [5.179, 9.515, 17.195], [3.706, 8.226, 16.613], [0.614, 9.524, 22.575], [6.165, 4.274, 17.188], [0.929, 4.992, 15.512], [6.565, 8.693, 13.28], [6.465, 4.959, 12.685], [6.115, 2.76, 16.955], [6.308, 5.983, 16.837], [7.196, 5.71, 13.735], [8.964, 7.298, 16.671], [2.351, 8.031, 15.427], [6.791, 6.102, 15.144], [7.125, 6.009, 18.478]]}, "structure_after_r2SCAN": {"cell_angstrom": [10.5, 10.5, 28.0], "elements": "O Si O O O O Si O O O Si O O O Si O O Si O Si O Si O O O Si O Si Si O Si Si O O O O Si O O O O O Si O O O O O Si Si Si Si O O O O O O O O Si O O Si Si Si O O Si O Si O Hf O O O Hf Hf Hf O O O Hf Hf O O O Hf Hf O O Hf O O O O Hf O O Hf Hf Hf O O O O O O Hf O Hf O O O O O Hf O Hf Hf O Hf O Hf O O O O O O Hf O Hf O O O O O Hf Hf O O O O O O Be Al Be O Al O O", "tags": "101011110110010110111010100010111101110000100001001010100100000101101100222222211122122112121111122112221122211121212121212121212211221212111211111111111", "positions_angstrom": [[5.072, 0.797, 13.499], [9.276, 6.598, 9.136], [1.77, 9.39, 11.285], [2.996, 5.014, 5.418], [8.54, 0.695, 11.168], [8.25, 6.818, 13.364], [2.393, 5.262, 15.072], [-0.032, 10.557, 12.772], [1.563, 6.036, 7.15], [8.892, 6.394, 10.702], [9.913, 1.213, 11.738], [9.256, 2.443, 7.703], [2.486, 1.594, 9.143], [1.649, 9.137, 14.031], [8.118, 1.306, 7.592], [6.558, 9.656, 10.641], [2.08, 3.551, 11.146], [5.619, 5.34, 8.69], [3.479, 0.88, 11.406], [3.261, 9.861, 10.858], [6.218, 7.947, 16.797], [3.418, 9.474, 7.673], [6.276, 10.146, 15.524], [8.483, 7.932, 8.617], [4.265, 8.976, 11.738], [4.455, 5.193, 6.121], [5.246, 6.572, 5.759], [1.819, 4.564, 6.486], [4.74, 1.572, 12.143], [4.248, 5.209, 7.779], [5.853, 8.677, 11.755], [1.473, 2.582, 9.958], [2.283, 4.202, 13.682], [0.458, 1.511, 10.587], [0.328, 7.123, 9.082], [5.926, 7.161, 11.228], [0.885, 9.158, 12.631], [3.799, 5.573, 12.028], [0.644, 3.569, 8.99], [4.739, 2.2, 7.836], [10.146, 8.079, 6.708], [4.772, 8.794, 7.097], [9.408, 6.652, 12.238], [6.522, 4.073, 8.17], [7.016, 1.912, 6.558], [3.622, 9.763, 9.275], [6.17, 6.789, 8.217], [6.032, 1.664, 11.186], [5.922, 2.996, 7.079], [5.887, 7.631, 6.844], [7.087, 0.679, 10.481], [8.675, 8.676, 7.192], [9.801, 2.443, 12.763], [8.685, 10.321, 7.24], [4.292, 3.07, 12.489], [0.257, 4.085, 6.383], [2.465, 3.141, 7.007], [-0.095, 7.923, 12.307], [2.119, 8.528, 7.526], [7.323, 1.287, 9.007], [10.026, 3.853, 7.836], [3.101, 0.407, 6.94], [5.366, 3.873, 5.819], [5.411, 5.692, 11.627], [0.922, 7.451, 7.588], [6.18, 1.055, 14.657], [10.182, 5.305, 12.699], [9.201, 5.213, 8.237], [3.147, 4.127, 12.23], [5.376, 4.952, 10.195], [3.167, 1.871, 7.688], [7.318, 8.254, 6.354], [9.437, 2.723, 20.954], [8.082, 9.727, 22.415], [2.832, 6.223, 22.425], [8.082, 6.222, 22.416], [9.45, 6.222, 20.948], [6.781, 4.47, 22.054], [9.45, 9.724, 20.946], [9.394, 6.456, 18.868], [0.986, 0.728, 17.612], [8.892, 1.07, 16.618], [1.535, 7.972, 22.055], [6.787, 7.973, 22.046], [1.531, 5.941, 18.298], [8.024, 0.987, 20.464], [5.632, 2.725, 22.483], [7.396, 8.258, 14.912], [7.874, 8.015, 18.329], [2.774, 4.465, 20.474], [0.144, 2.373, 15.202], [1.527, 0.975, 22.062], [3.302, 4.713, 16.245], [3.657, 9.659, 18.804], [4.014, 6.368, 18.705], [6.568, 9.848, 18.401], [2.762, 1.189, 18.305], [0.38, 2.723, 22.484], [5.303, 4.47, 20.67], [3.082, 4.512, 18.266], [10.296, 6.231, 17.119], [4.198, 6.223, 20.952], [0.054, 4.47, 20.672], [5.642, 6.228, 22.474], [7.641, 1.265, 13.969], [9.22, 2.589, 18.86], [2.786, 7.975, 20.47], [5.302, 0.977, 20.67], [4.186, 2.724, 20.961], [9.02, 9.344, 14.743], [-0.02, 2.396, 17.239], [3.93, 0.815, 16.8], [5.643, 9.722, 22.476], [9.216, 4.405, 17.02], [5.313, 7.975, 20.658], [9.128, 9.643, 18.84], [6.78, 0.976, 22.053], [6.763, 2.423, 18.079], [4.197, 9.725, 20.954], [0.243, 3.845, 13.815], [2.823, 2.726, 22.443], [9.333, 0.725, 14.679], [8.024, 4.464, 20.466], [7.705, 4.254, 18.356], [0.39, 6.226, 22.479], [1.655, 3.136, 17.976], [2.831, 9.726, 22.426], [4.014, 2.793, 18.857], [0.054, 0.977, 20.671], [2.773, 0.987, 20.475], [2.592, 7.736, 18.302], [1.131, 7.82, 16.718], [1.529, 4.47, 22.061], [8.074, 2.725, 22.434], [2.711, 6.697, 14.529], [0.064, 7.974, 20.661], [5.829, 2.314, 15.527], [8.037, 7.975, 20.461], [7.96, 0.797, 18.404], [4.985, 9.684, 17.1], [3.532, 8.37, 16.533], [0.39, 9.72, 22.477], [5.916, 4.442, 17.138], [0.777, 5.111, 15.436], [6.45, 8.78, 13.227], [6.352, 5.018, 12.697], [5.893, 2.932, 16.862], [6.096, 6.144, 16.775], [7.066, 5.823, 13.72], [8.781, 7.484, 16.578], [2.206, 8.153, 15.338], [6.643, 6.235, 15.108], [6.949, 6.172, 18.383]]}, "run_times": ["melt and quench of 2 cells with the learned potential PET-MAD, 64 runs (153 atoms): 2,022 to 5,559 s each on 4 vCPUs (AMD EPYC, Intel Xeon).", "r²SCAN relaxation, 128 runs (153 atoms): 87 to 717 s each on 16 vCPUs (AMD EPYC, Intel Xeon).", "HSE06 single point, 4 runs (153 atoms): 352 to 826 s each on 16 vCPUs (AMD EPYC, Intel Xeon)."]}